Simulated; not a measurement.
{"formula": "La3Cu2In3", "space_group": "C2/m", "property": "optical response and colour of a metal", "method": {"name": "r²SCAN", "program": "dft", "known_error": "In our tests on 21 metals, its reflectance near 633 nm missed the measured one by 4 percentage points in the median, but by 19 to 28 in copper, TiN and AuAl₂, and in an earlier test by 38 in VN."}, "notes": ["The spectrum is that of independent particles, without local fields or spin–orbit coupling. The free electrons' damping isn't calculated, but taken as 0.1 eV. The transitions between bands are smeared by 0.1 eV, and their lifetimes, which would smooth peaks and dips, are left out.", "A reflectance is a flat surface's at normal incidence, and the colour is that of its mirror reflection in daylight. They and ε are means over polarisations. The film is free-standing and has that mean ε, and the sunlight is AM1.5G. The sphere is far smaller than the wavelength, and a value for a range is a mean over photon energy.", "r²SCAN puts the filled d bands of Cu too high, so any transitions from them begin too low, in a true metal by some tenths of an eV. r²SCAN misplaces the f levels of La, so the transitions from or to them are unreliable.", "The lowest plasmon is taken as the first energy at which ε₁ rises through zero with an ε₂ under 2, or under 5 if that zero is sharp. The strongest peak of energy loss can lie far higher. Over 8 eV ε₁ often grazes zero, so the plasmon can be many eV wide, and another zero could have counted. Its energy hasn't been tested against measurement."], "structure": {"cell": {"a": 17.654, "b": 4.524, "c": 5.296, "beta": 101.27}, "sites": [["La", "2a", 0, 0, 0], ["La", "4i", 0.1565, 0, 0.5955], ["Cu", "4i", 0.2298, 0, 0.1301], ["In", "2d", 0, 0.5, 0.5], ["In", "4i", 0.3552, 0, 0.9022]], "relaxed_in": "r²SCAN", "starting_structure": "a calculated one from the Alexandria database"}, "values": {"unscreened_plasma_energy_of_free_electrons_eV": 2.79, "least_unscreened_plasma_energy_over_polarisations_eV": 2.23, "polarisation_of_plasmon_and_onset": "in the direction in which the crystal conducts best", "lowest_plasmon_eV": 11.71, "interband_onset_eV": null, "reflectance_percent": {"450 nm": 51, "550 nm": 60, "633 nm": 59, "650 nm": 59}, "permittivity_at_633_nm": {"ε1": -5.2, "ε2": 21}, "interband_ε2": {"0.5 eV": 59, "0.75 eV": 42, "1 eV": 34, "1.25 eV": 30, "1.5 eV": 29, "2 eV": 21, "3 eV": 9.3, "5 eV": 7.3}, "plasmonic_quality_−ε1/ε2_at_633_nm": 0.24, "colour_CIELAB": {"L*": 81, "a*": -2, "b*": 8, "C*": 8}, "sunlight_absorbed_by_an_opaque_piece_percent": 41, "daylight_through_a_10_nm_film_percent": 26, "width_of_hyperbolic_range_eV": 0.0, "absorption_of_a_small_sphere_in_water_um2_per_um3": {"400 to 700 nm": 20, "700 to 1350 nm": 5.0}, "mean_interband_ε2_from_800_to_2500_nm": 37}, "ground_state": {"method": "r²SCAN", "program": "dft", "energy_above_hull_meV_per_atom": 37, "magnetic_order": "none"}, "notes_on_the_results": {"notes": ["The free electrons' plasma energy is 2.79 eV (3.1 at 17° from c, 3.0 along b and 2.2 at 28° from a). The plasmon is given for light polarised in the direction in which the crystal conducts best. That polarisation's ε₁ first rises through zero at 0.70 eV, but with an ε₂ of 41 that is too damped to count as a plasmon. The lowest zero that is sharp, or has little loss, is the plasmon at 11.71 eV.", "For light polarised in the direction in which the crystal conducts best, the ε₂ of the transitions between bands is already over 1 at 0.3 eV, the lowest energy that is looked at, so no onset is given. A clear window, in which it stays under 1 just above the plasmon, is looked for only where the plasmon lies under 5 eV.", "At 633 nm, depending on the polarisation, the reflectance runs from 53 to 63%, a contrast of 10 points.", "The absorption of a small sphere of it in water has no strong, clear peak between 0.5 and 5 eV, but rises to 77 μm² per μm³ by 5 eV. The sphere's plasmon needs ε₁ near −3.5 and a small ε₂.", "From 3.46 eV to 4.83 eV, ε₁ is negative for one polarisation and positive for another, and that is the widest of several such stretches. But to count as hyperbolic it has to be larger in size than ε₂ in both, and no such range is 0.05 eV wide. Within that stretch it comes nearest at 4.16 eV, where ε is −3.4 + 11i nearly perpendicular to the ab plane and 0.94 + 8.2i along b."]}, "run_times": {"this_property": ["r²SCAN single point with independent-particle optics (8 atoms, 320 k-points, 80-point k-mesh for the optics, 150 bands, k·p interpolation between the k-points): 2.6 min on 4 vCPUs (AMD EPYC)."]}}